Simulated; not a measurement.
{"formula": "TlPaOS2", "space_group": "P4/mmm", "property": "refractive index and optical absorption", "method": {"name": "r²SCAN by independent particles, moved to HSE06's gap, without excitons, local fields, phonons or spin–orbit coupling", "program": "dft", "known_error": "In our tests on 54 crystals with direct gaps over 1.2 eV, it missed the refractive index measured below the gap by 3% on average, while Abbe numbers were about a quarter too high, and absorption near the edge was often only half the measured."}, "notes": ["The onsets share the error of HSE06's gap. In our three tests on gaps that end in an empty f level, HSE06 without spin–orbit coupling lay 0 to 1.1 eV above the measured optical gap.", "The remaining notes are on the crystal's structure and ground state.", "Few compounds of Pa have been made, so a missing competing phase is likelier than usual.", "The gap in r²SCAN is typically 20 to 30% too narrow, by our tests.", "With spin–orbit coupling a gap in r²SCAN is usually too narrow, so it needn't be nearer the real one than the gap without."], "caution": "Some of these results are doubtful; see the notes after them.", "structure": {"cell": {"a": 5.363, "c": 4.183}, "sites": [["Tl", "1a", 0, 0, 0], ["Pa", "1d", 0.5, 0.5, 0.5], ["O", "1c", 0.5, 0.5, 0], ["S", "2e", 0, 0.5, 0.5]], "relaxed_in": "r²SCAN", "starting_structure": "a calculated one from the Alexandria database"}, "values": {"refractive_index_at_long_wavelengths": 2.65, "electronic_permittivity": 7.04, "refractive_index_at_589_nm": 3.02, "refractive_index_at_589_nm_by_polarisation": {"across c": 3.2, "along c": 2.61}, "birefringence_at_long_wavelengths": 0.328, "birefringence_at_589_nm": 0.597, "abbe_number": null, "onset_of_direct_absorption_at_1_per_μm_eV": 2.35, "onset_above_band_gap_eV": 0.04, "onset_of_direct_absorption_at_10_per_μm_eV": 2.46, "direct_absorption_at_589_nm_per_μm": 0, "efficiency_of_an_ideal_solar_cell_0.5_μm_thick_by_direct_absorption_percent": 15.1}, "ground_state": {"method": "r²SCAN", "program": "dft", "energy_above_hull_meV_per_atom": 0, "magnetic_order": "none"}, "notes_on_the_results": {"notes": ["Every transition is moved up by 0.70 eV, which makes the least direct gap 2.35 eV, as in HSE06. The band gap in HSE06 is 2.30 eV, and without phonons nothing is absorbed between the two.", "The transition across r²SCAN's least direct gap, at M, is allowed: its Kane energy 2|p|²/m is 2.43 eV, as a mean over polarisations (3.6 across c and 0.00 along c). That is summed over the 2 transitions within about 0.03 eV of the lowest.", "Some polarisation reaches 1 per μm at 2.35 eV, and at 2.74 eV all of them do, a spread of 0.39 eV. By axis, it is first reached at 2.35 eV across c and 2.74 eV along c.", "Up to 9 eV, the mean ε₂, smoothed by 0.1 eV, has peaks of 5.1 at 2.9 eV, 12 at 5.4 eV and 7.5 at 7.9 eV.", "The mean index rises by 0.3973 from 656 to 486 nm, for an Abbe number of 5.1, which doesn't count, since the crystal absorbs at or near those wavelengths.", "Sunlight (AM1.5G) offers 8.9 mA/cm² above the band gap of 2.30 eV, of which a film 500 nm thick on a mirror, with no reflection at its front, absorbs 8.2. With only the radiative loss of a perfect absorber with that gap, a film's efficiency would be 15.1%.", "If p, d or f levels of Tl and Pa form a band edge, spin–orbit coupling mixes them, which can shrink the spread between polarisations. r²SCAN misplaces the f levels of Pa, so the transitions from or to them are unreliable.", "Spin–orbit coupling, which is left out, narrows the least direct gap by 0.28 eV, and may move the onsets by as much. The absorption at 589 nm could then be much stronger. A solar cell's efficiency could be far from this one."]}, "run_times": {"this_property": ["HSE06 single point with band energies (5 atoms, 108 k-points, bands at 3 k-points): 36 s on 16 vCPUs (Intel Xeon).", "r²SCAN single point with independent-particle optics (5 atoms, 128 k-points, 57 bands, k·p interpolation between the k-points): 37 s on 4 vCPUs (Intel Xeon).", "r²SCAN single point with independent-particle optics (5 atoms, 128 k-points, 1 k-point for the optics, 22 empty bands): 9 s on 4 vCPUs (Intel Xeon).", "Together these used 13 vCPU-minutes."]}}